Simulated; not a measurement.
{"formula": "La2MgAlSe5", "space_group": "Cmc2_1", "property": "relaxed structure and formation energy", "method": {"name": "r²SCAN+rVV10", "program": "dft"}, "notes": ["A learned potential took the relaxation's first steps, and DFT finished it. No distortion of lower symmetry was looked for, except any that an order of spins or orbitals brings, so the crystal may be unstable against one.", "The hull is built from a list of measured and predicted phases of these elements, in the same method. Most of those were relaxed by a learned potential and then loosely by DFT, which in a few left the potential's cell as it was.", "The states at the Fermi level are averaged over about 0.1 eV.", "A label such as La1 counts that element's sites, in the structure's order.", "Our list of phases has no other structure of this formula, so none was compared."], "structure": {"cell": {"a": 3.99, "b": 17.724, "c": 12.489}, "sites": [["La", "4a", 0, 0.1204, 0], ["La", "4a", 0, 0.1338, 0.3545], ["Mg", "4a", 0, 0.2032, 0.6526], ["Al", "4a", 0, 0.4421, 0.2443], ["Se", "4a", 0, 0.0403, 0.6389], ["Se", "4a", 0, 0.2928, 0.0091], ["Se", "4a", 0, 0.3155, 0.3094], ["Se", "4a", 0, 0.3518, 0.6757], ["Se", "4a", 0, 0.4948, 0.9094]], "relaxed_in": "r²SCAN+rVV10", "before_relaxation": {"source": "a calculated one from the Alexandria database", "space_group": "Cmc2_1", "cell": {"a": 4.03, "b": 17.912, "c": 12.492}, "sites": [["La", "4a", 0, 0.1198, 0], ["La", "4a", 0, 0.1328, 0.3565], ["Mg", "4a", 0, 0.204, 0.653], ["Al", "4a", 0, 0.441, 0.241], ["Se", "4a", 0, 0.042, 0.6349], ["Se", "4a", 0, 0.2913, 0.008], ["Se", "4a", 0, 0.3153, 0.3112], ["Se", "4a", 0, 0.3527, 0.6765], ["Se", "4a", 0, 0.4957, 0.9081]]}}, "values": {"formation_energy_eV_per_atom": -1.767, "energy_above_hull_meV_per_atom": 86, "cohesive_energy_eV_per_atom": 4.83, "band_gap_eV": 0.0, "states_at_fermi_level_per_eV_per_atom": 0.2, "unenhanced_sommerfeld_coefficient_mJ_per_K2_per_mol_of_atoms": 0.47, "density_g_per_cm3": 5.44, "volume_Å3_per_atom": 24.53, "magnetic_order": "none", "dimensions_of_bonding": 3, "is_polar": true, "nearest_neighbours_Å": {"Al–Se": 2.35, "Mg–Se": 2.65, "La–Se": 3.01}, "neighbours": {"La1": "8 Se at 3.01 to 3.34 Å, 2 Al at 3.93 Å and 2 La at 3.99 Å", "La2": "7 Se at 3.01 to 3.27 Å [1 more Se at 3.92 Å]", "Mg": "6 Se at 2.65 to 2.89 Å [MgSe₆ octahedron, angles 86 to 96°]", "Al": "4 Se (1 at 2.35, 1 at 2.39 and 2 at 2.41 Å) [AlSe₄ tetrahedron, angles 99 to 115°]", "Se1": "2 Al at 2.41 Å (112° apart), 1 Mg at 2.89 Å and 1 La at 3.34 Å", "Se2": "2 Mg at 2.68 Å (96° apart) and 3 La (1 at 3.06 and 2 at 3.07 Å)", "Se3": "1 Al at 2.39 Å, 2 Mg at 2.82 Å and 3 La (1 at 3.27 and 2 at 3.31 Å)", "Se4": "1 Mg at 2.65 Å and 4 La at 3.01 Å", "Se5": "1 Al at 2.35 Å and 4 La (2 at 3.11 and 2 at 3.20 Å)"}, "shortest_distances_of_other_pairs_Å": {"Mg–Al": 3.45, "La–Mg": 3.92, "Mg–Mg": 3.99, "Al–Al": 3.99}, "lowest_mixture_of_other_formulas": [{"formula": "La3MgAlSe7", "space_group": "P6_3", "share_of_atoms": 0.889, "formation_energy_eV_per_atom": -1.961, "structure_is_by_analogy": true}, {"formula": "MgSe", "space_group": "Fm-3m", "share_of_atoms": 0.074, "formation_energy_eV_per_atom": -1.473, "structure_is_from": "the Materials Project"}, {"formula": "Al", "share_of_atoms": 0.037}], "energy_above_that_mixture_meV_per_atom": 86}, "notes_on_the_results": {"notes": ["Through its 8 Se, La1 shares faces with 2 La, edges with 4 La, 3 Mg and 2 Al, and corners with 4 La, 3 Mg and 2 Al. Through its 7 Se, La2 shares faces with 2 La, edges with 4 La and 3 Mg, and corners with 4 La, 2 Mg and 3 Al. Through its 6 Se, Mg shares edges with 6 La, 2 Mg and 2 Al, and corners with 5 La. Through its 4 Se, Al shares edges with 2 La and 2 Mg, and corners with 5 La and 2 Al (Al–Se–Al 112°).", "The formation energy is relative to double hcp La, hcp Mg, fcc Al and trigonal Se.", "No lower state came from starting with parallel spins. The first, coarse run had moments, which died in the relaxation.", "Its electrons could fill whole bands, but these overlap the next by at least 1.39 eV."], "on_the_method": {"known_error": "On compounds with a large volume per atom in our tests, it missed measured formation enthalpies by 0.06 eV per atom and volumes by 1.7% on average. Its competing phases and elements may have used any of our builds. Put on one zero, their energies agreed within 0.13 meV per atom in nine of ten, but about one magnetic run in fifty ended in another state."}}, "run_times": {"relaxation_and_ground_state": ["The learned potential PET-MAD, first guess at the structure, which DFT may not use (18 atoms): 19 s on 4 vCPUs (AMD EPYC).", "r²SCAN+rVV10 single point (18 atoms, 24 k-points, spin-polarised): 52 s on 4 vCPUs (AMD EPYC).", "r²SCAN+rVV10 single point, 4 runs (18 atoms): from 9 s (80 k-points, light settings) to 24 s (240 k-points) on 16 vCPUs (AMD EPYC), summing to 74 s.", "r²SCAN+rVV10 relaxation, 2 runs (18 atoms, 80 k-points, spin-polarised): 72 s (9 steps) and 81 s (10 steps) on 16 vCPUs (AMD EPYC).", "r²SCAN+rVV10 single point with band energies (18 atoms, 120 k-points, bands at 118 k-points): 41 s on 16 vCPUs (AMD EPYC).", "Together these used 76 vCPU-minutes."]}}